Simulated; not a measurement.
{"formula": "Au6Zn5Al", "space_group": "C2/m", "property": "relaxed structure and formation energy", "method": {"name": "r²SCAN", "program": "our DFT code", "known_error": "On alloys and other crystals with few anions or none in our tests, it missed measured formation enthalpies by 0.05 eV per atom and volumes by 1.5% on average. Its competing phases and elements may have used any of our builds. Put on one zero, their energies agreed within 0.13 meV per atom in nine of ten, but about one magnetic run in fifty ended in another state."}, "notes": ["A learned potential took the relaxation's first steps, and DFT finished it. No distortion of lower symmetry was looked for, except any that an order of spins or orbitals brings, so the crystal may be unstable against one.", "The values with spin–orbit coupling rest on a further run, with no atom moved. All the others leave it out. In our tests on six compounds, our DFT code and VASP differed by 0.01 eV per atom on average in the coupling's effect on the formation energy.", "The hull is built from a list of measured and predicted phases of these elements, in the same method. Most of those were relaxed by a learned potential and then loosely by DFT, which in a few left the potential's cell as it was.", "In our tests the cohesive energies of 22 transition metals missed by 0.4 eV per atom on average, and a compound carries its elements' errors in proportion.", "The states at the Fermi level are averaged over about 0.1 eV.", "A label such as Au1 counts that element's sites, in the structure's order.", "The formation energy is relative to fcc Au, hcp Zn and fcc Al."], "values": {"formation_energy_eV_per_atom": -0.242, "energy_above_hull_meV_per_atom": 20, "cohesive_energy_eV_per_atom": 2.87, "band_gap_eV": 0.0, "states_at_fermi_level_per_eV_per_atom": 0.21, "unenhanced_sommerfeld_coefficient_mJ_per_K2_per_mol_of_atoms": 0.5, "density_g_per_cm3": 13.56, "volume_Å3_per_atom": 15.68, "magnetic_order": "none", "formation_energy_with_spin_orbit_eV_per_atom": -0.252, "band_gap_with_spin_orbit_eV": 0.0, "states_at_fermi_level_with_spin_orbit_per_eV_per_atom": 0.22, "dimensions_of_bonding": 3, "is_polar": false, "nearest_neighbours_Å": {"Au–Al": 2.69, "Au–Zn": 2.7}, "neighbours": {"Au1": "2 Al at 2.72 Å, 6 Zn (2 at 2.75, 2 at 2.76 and 2 at 2.77 Å) and 6 Au at 3.04 to 3.24 Å", "Au2": "1 Al at 2.69 Å, 7 Zn at 2.70 to 2.77 Å and 5 Au at 3.00 to 3.24 Å", "Zn1": "8 Au (4 at 2.70 and 4 at 2.75 Å), 2 Zn at 3.08 Å and 2 Al at 3.12 Å", "Zn2": "8 Au at 2.74 to 2.77 Å and 4 Zn (1 at 2.87, 1 at 3.08 and 2 at 3.12 Å)", "Zn3": "8 Au (4 at 2.73, 2 at 2.74 and 2 at 2.77 Å), 3 Zn (1 at 2.87 and 2 at 3.12 Å) and 1 Al at 3.12 Å", "Al": "8 Au (4 at 2.69 and 4 at 2.72 Å) and 4 Zn at 3.12 Å"}, "lowest_mixture_of_other_formulas": [{"formula": "AuZn", "space_group": "P2_13", "share_of_atoms": 0.691, "formation_energy_eV_per_atom": -0.232, "structure_is_by_analogy": true}, {"formula": "Au2Zn2Al", "space_group": "P2_1/m", "share_of_atoms": 0.179, "formation_energy_eV_per_atom": -0.313, "structure_is_from": "our own calculations"}, {"formula": "Au7Al4", "space_group": "P2_1/m", "share_of_atoms": 0.131, "formation_energy_eV_per_atom": -0.349, "structure_is_from": "our own calculations"}], "energy_above_that_mixture_meV_per_atom": 20}, "structure": {"cell": {"a": 14.111, "b": 6.236, "c": 4.496, "beta": 108.02}, "sites": [["Au", "4g", 0, 0.2548, 0], ["Au", "8j", 0.1634, 0.2524, 0.6275], ["Zn", "2c", 0, 0, 0.5], ["Zn", "4i", 0.1676, 0, 0.1318], ["Zn", "4i", 0.3284, 0, 0.8654], ["Al", "2d", 0, 0.5, 0.5]], "relaxed_in": "r²SCAN", "before_relaxation": {"source": "a calculated one from the Alexandria database", "space_group": "C2/m", "cell": {"a": 14.039, "b": 6.439, "c": 4.549, "beta": 108.31}, "sites": [["Au", "4g", 0, 0.2577, 0], ["Au", "8j", 0.164, 0.2541, 0.664], ["Zn", "2c", 0, 0, 0.5], ["Zn", "4i", 0.1658, 0, 0.1658], ["Zn", "4i", 0.3282, 0, 0.8282], ["Al", "2d", 0, 0.5, 0.5]]}}, "notes_on_the_results": {"notes": ["The AuZn in the mixture lies 10 meV per atom below a measured form, which is in space group Pm-3m (COD 1510322).", "Another structure of this formula, one from Alexandria in space group Immm, lies 1 meV per atom above the crystal, which counts as a tie, and has nearly the same volume.", "No lower state came from starting with parallel spins."]}, "run_times": {"relaxation_and_ground_state": ["The learned potential PET-MAD, first guess at the structure, which DFT may not use (12 atoms): 15 s on 4 vCPUs (AMD EPYC).", "Our DFT code, r²SCAN single point, 2 runs (12 atoms): 14 s (200 k-points, light settings) and 16 s (48 k-points, spin-polarised) on 4 vCPUs (AMD EPYC).", "Our DFT code, r²SCAN single point, 2 runs (12 atoms, 200 k-points, spin-polarised, light settings): 10 s each on 16 vCPUs (AMD EPYC).", "Our DFT code, r²SCAN relaxation, 2 runs (12 atoms): 28 s (480 k-points, 6 steps) and 35 s (192 k-points, 13 steps) on 16 vCPUs (AMD EPYC).", "Our DFT code, r²SCAN single point with band energies (12 atoms, 243 k-points, bands at 338 k-points): 16 s on 16 vCPUs (AMD EPYC).", "Our DFT code, r²SCAN single point with density of states (12 atoms, 100 k-points, 800-point k-mesh for the density of states): 15 s on 16 vCPUs (AMD EPYC).", "Our DFT code, r²SCAN+SOC single point with density of states (12 atoms, 100 k-points, 800-point k-mesh for the density of states): 44 s on 16 vCPUs (AMD EPYC).", "Together these used 45 vCPU-minutes."]}}